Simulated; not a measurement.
{"formula": "MgV3O4F4", "space_group": "Pm", "property": "orbital make-up of the electronic states", "method": {"name": "r²SCAN+U (U = 1 eV on V), with Löwdin's projections of the states", "program": "our DFT code", "known_error": "In our tests on eleven compounds of Cr to Ni, VASP's U, which acts on other orbitals than our DFT code's, gave the d states 1 to 9 points more of the valence edge, in one made the lowest empty state another band's, and moved the d states' centre up by up to 0.4 eV and the anion's p down by up to 0.6 in the five where those were compared, while another choice of orbitals often changes a share by 10 to 60% of itself."}, "notes": ["Our DFT code projects the states on free atoms' orbitals, made orthogonal by Löwdin's method, and our own script averages over energy, so counts and shares are approximate.", "A shell's centre is the mean energy of the middle 80% of its filled states, over all its element's atoms, and its marks are the means around their 10% and 90% points. Its count includes its share of the bonds, so a formally empty shell has one too.", "What a shell has below the lowest energy that is counted, as in the 2s bands of N, O and F, is left out, so its count can be short.", "Energies are from the valence-band top, and states are counted down to −12 eV. A shell may have gaps between its marks, so its centre is a mean and needn't be a level. Weight in a distant band can pull a mark far out, and the centre too.", "The U lowers the filled states of the shell that it acts on and raises the empty ones, so these figures depend on its size.", "The shares of the highest filled and the lowest empty state are means over any states that are degenerate with them. Those within 0.3 eV can differ, since a flatter band nearby can outweigh that state.", "The rest of the states lies in shells that aren't named, such as most elements' outer s, or in no orbital, as between the atoms. Most metals' empty p shells aren't projected on, so their neighbours' counts and shares take in part of that weight.", "The remaining notes are on the crystal's structure and ground state.", "In our tests on oxides, the gap in r²SCAN with a U missed measured ones by 0.5 eV on average, and was about as often too wide as too narrow.", "r²SCAN+U can choose the wrong magnetic order, or give one to a crystal that really has none."], "caution": "The crystal's structure or ground state is in some doubt; see the notes after the results.", "structure": {"cell": {"a": 4.742, "b": 3.071, "c": 9.596, "beta": 90.17}, "sites": [["Mg", "1a", 0, 0, 0], ["V", "1a", 0.4614, 0, 0.496], ["V", "1b", 0.5051, 0.5, 0.7494], ["V", "1b", 0.9668, 0.5, 0.293], ["O", "1a", 0.1712, 0, 0.3628], ["O", "1a", 0.6814, 0, 0.6602], ["O", "1b", 0.2785, 0.5, 0.5923], ["O", "1b", 0.6573, 0.5, 0.4101], ["F", "1a", 0.3055, 0, 0.862], ["F", "1a", 0.7764, 0, 0.1754], ["F", "1b", 0.173, 0.5, 0.1025], ["F", "1b", 0.7981, 0.5, 0.9111]], "relaxed_in": "r²SCAN+U (U = 1 eV on V)", "starting_structure": "a calculated one from the Materials Project"}, "values": {"filled_shells": {"V 3d": {"electrons_per_atom": 3.0, "centre_eV": -2.98, "lower_mark_eV": -6.5, "upper_mark_eV": -0.3}, "O 2p": {"electrons_per_atom": 4.9, "centre_eV": -4.26, "lower_mark_eV": -6.1, "upper_mark_eV": -2.5}, "F 2p": {"electrons_per_atom": 5.7, "centre_eV": -6.44, "lower_mark_eV": -7.7, "upper_mark_eV": -5.1}}, "shares_within_0.3_eV_of_the_valence_band_top_percent": {"V 3d": 73, "O 2p": 22, "F 2p": 2, "the rest": 2}, "shares_within_0.3_eV_of_the_conduction_band_bottom_percent": {"V 3d": 88, "O 2p": 9, "F 2p": 1, "the rest": 2}, "shares_of_the_highest_filled_state_percent": {"V 3d": 74, "O 2p": 20, "F 2p": 4, "the rest": 2}, "shares_of_the_lowest_empty_state_percent": {"V 3d": 90, "O 2p": 7, "F 2p": 2, "the rest": 1}, "other_spins_edge_below_the_valence_band_top_eV": 2.34, "other_spins_edge_above_the_conduction_band_bottom_eV": 1.04, "top_and_bottom_have_opposite_spins": false}, "ground_state": {"method": "r²SCAN+U", "program": "our DFT code", "energy_above_hull_meV_per_atom": 87, "magnetic_order": "ferromagnetic", "kind_of_order_is_decided_in_this_method": false}, "notes_on_the_results": {"notes": ["The remaining notes are on the crystal's structure and ground state.", "The magnetic order is undecided, since the lowest states are too close to rank with confidence.", "The electrons with a U may settle in several states, and this is the lowest that a search found in this cell."]}, "run_times": {"this_property": ["Our DFT code, r²SCAN+U single point with density of states (12 atoms, 180 k-points, 1,296-point k-mesh for the density of states, spin-polarised): 85 s on 16 vCPUs (AMD EPYC)."]}}